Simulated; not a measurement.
{"formula": "Ca3Ru", "space_group": "Cmcm", "property": "Mössbauer parameters", "of": {"nucleus": "99Ru"}, "method": {"name": "r²SCAN+rVV10", "program": "dft", "known_error": "In our tests its isomer shifts missed 11 measured ones by 0.06 mm/s on average, of a range of 1.9."}, "notes": ["The parameters are for atoms at rest. Velocities are for the γ ray of 89.4 keV. The coupling is eQVzz, for the excited level's tabulated quadrupole moment Q of +231 mb (Stone, IAEA, INDC(NDS)-0833, 2021).", "The isomer shift is against Ru metal, from the density at the nucleus by a straight line that is fitted to the measured shifts of 11 sites. Four of those are complex ions, which we calculated in salts of our own choice. We haven't compared this nucleus's calculated couplings with measured ones."], "values": {"sites": {"Ru": {"isomer_shift_mm_per_s": -0.12, "quadrupole_coupling_mm_per_s": -0.14, "Vzz_1e21_V_per_m2": -1.79, "asymmetry": 0.2, "Vzz_axis": "along a"}}}, "structure": {"cell": {"a": 3.809, "b": 13.126, "c": 9.322}, "sites": [["Ca", "4c", 0, 0.0752, 0.25], ["Ca", "8f", 0, 0.3463, 0.0655], ["Ru", "4c", 0, 0.736, 0.25]], "relaxed_in": "r²SCAN+rVV10", "starting_structure": "a calculated one from the Alexandria database"}, "ground_state": {"method": "r²SCAN+rVV10", "program": "dft", "energy_above_hull_meV_per_atom": 149, "magnetic_order": "none"}, "notes_on_the_results": {"notes": ["By Löwdin's projections, Ru's d orbitals hold 7.83 electrons, and dxy + dx²−y² − (dxz + dyz)/2 − dz² is +0.14, with z along the axis of Vzz. These counts move charge from anions to cations, so they compare only between sites with like neighbours, and to about 0.03 electron. A positive imbalance makes Vzz more positive, but uneven p orbitals, which aren't counted, often outweigh it."]}, "run_times": {"this_property": ["r²SCAN+rVV10 single point with electric field gradients, 2 runs (8 atoms): 32 s (864 k-points) and 48 s (1,920 k-points) on 16 vCPUs (Intel Xeon).", "r²SCAN+rVV10 single point (8 atoms, 432 k-points): 22 s on 16 vCPUs (Intel Xeon).", "Together these used 27 vCPU-minutes."]}}